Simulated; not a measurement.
{"material": "TaPt₃ on InP(110)", "family": "metallic compounds on III–V and II–VI semiconductors", "design": {"semiconductor": "InP", "face": "(110)", "contact": "TaPt3"}, "name": "TaPt₃ on InP(110)", "semiconductor": "InP", "semiconductor_face": "(110)", "contact": "TaPt3", "contact_structure": "relaxed from COD 1523695", "contact_space_group": "P2_1/m", "spin": "none, so any magnetic order is left out", "terminating_element": null, "segregated_element": null, "method": "Periodic cells of alternating semiconductor and contact, each with two interfaces and its own orientation of the contact, which takes the strain. The learned potential PET-MAD chose each cell's endings and arrangement. Our DFT code then relaxed all but the semiconductor's middle in r²SCAN (PAW, 480 eV). A barrier joins r²SCAN's Fermi level to the bulk's HSE06 band edges through the electrostatic potential in that middle, with spin–orbit coupling in the valence edge. It and the interface energy are means of the cell's two interfaces. The interface energy is against the bulk semiconductor and the strained contact, whose strain energy is the learned potential's, at the chemical potentials given, which are in the middle of any range that is left free, and against the pure element for any added atoms. That with no reservoir has each cell at the potentials that favour it least, of those that the two crystals allow. A relaxation has settled once its forces are under 0.12 eV/Å and the next step promises under 0.03 eV, or once they are under 0.35 eV/Å and two steps have gained under 0.03 eV.", "check_against_measurements": {"summary": "This method failed its comparison with measurements on such contacts. Against 47 published barriers of cleanly laid contacts on III–V crystals, nearly all pure metals and two on an antimony-covered face, it was 0.30 eV off (root mean square), and 0.19 eV too low on average. The difference between two contacts on one crystal was 0.22 eV off, which is worse than the 0.17 eV of predicting none, though the difference between two semiconductors under one metal did beat that. These compounds, the ordered alloys and interface energies are unchecked. So these values are this method's, and aren't known to be a real contact's.", "properties": {}}, "notes": ["every interface is clean and at 0 K; the search lets the outer 3 to 4 Å of each crystal mix, which for a reactive metal can take up most or all of the contact, as that may be only 11 Å thick", "the search is short and can miss the lowest arrangement, and the barriers have no image lowering or band bending", "the k-mesh is shifted to leave out the zone's centre, so states at a band's very edge aren't sampled; a negative barrier means that the Fermi level lies in the band, and its size is rough", "VASP supplied the band edges' small steps from the k-mesh to the true extrema, and the spin–orbit shift"], "caution": "Some of these results are doubtful; see the notes after them.", "electron_barrier_eV": 0.34, "hole_barrier_eV": 1.0, "hse06_band_gap_eV": 1.34, "interface_energy_J_per_m2": 0.74, "interface_energy_with_no_reservoir_J_per_m2": 1.08, "values_are": "means over the cells", "cells_without_a_result": 0, "barrier_standard_error_eV": 0.14, "barrier_standard_error_is": "from the 0.14 eV by which such a contact's cells usually scatter", "chemical_potentials_against_the_elements_eV": {"In": -0.38, "P": -0.38, "Ta": -1.54, "Pt": -0.51}, "cells": [{"contact_face": "(010)", "contact_strains_percent": [5.4, 4.2], "area_angstrom2": 98.6, "formula": "In57P57Pt68Ta20", "electron_barrier_eV": 0.34, "hole_barrier_eV": 1.0, "interface_energy_J_per_m2": 0.74, "rough_electron_barriers_at_the_semiconductors_upper_and_lower_faces_from_the_field_in_its_middle_eV": [0.39, 0.29], "k_mesh": [4, 4, 1], "largest_force_eV_per_angstrom": 0.091, "relaxation_settled": true, "thickest_mixed_layer_angstrom": 1.6, "contact_atoms": 88, "contact_atoms_over_3.6_angstrom_from_the_semiconductors": 54, "structure_from_the_learned_potential": {"lattice_angstrom": [[8.349, 5.904, 0.0], [-8.349, 5.904, 0.0], [2.127, -2.814, 44.369]], "species": ["Pt", "Pt", "Pt", "Pt", "Pt", "Pt", "Pt", "Pt", "Ta", "Ta", "Ta", "Pt", "Pt", "Pt", "Ta", "Pt", "Pt", "Pt", "Pt", "Pt", "Pt", "Pt", "Pt", "P", "P", "Pt", "In", "In", "P", "In", "P", "In", "P", "In", "P", "P", "In", "P", "In", "P", "In", "P", "In", "In", "P", "In", "P", "In", "P", "P", "P", "In", "In", "P", "In", "P", "In", "In", "In", "In", "In", "P", "P", "P", "P", "In", "In", "In", "In", "P", "P", "P", "P", "In", "In", "In", "In", "P", "P", "P", "P", "In", "In", "In", "In", "P", "P", "P", "P", "In", "In", "In", "In", "P", "P", "P", "P", "In", "In", "In", "In", "P", "P", "P", "P", "In", "In", "P", "In", "In", "P", "P", "P", "P", "P", "In", "P", "In", "In", "In", "P", "In", "In", "In", "P", "P", "P", "P", "In", "P", "P", "In", "In", "In", "In", "In", "P", "Pt", "Pt", "Pt", "Pt", "Pt", "Pt", "Pt", "Pt", "P", "Pt", "Pt", "Pt", "Ta", "Ta", "Pt", "Ta", "Ta", "Pt", "Pt", "Pt", "Pt", "Pt", "Pt", "Pt", "Pt", "Ta", "Ta", "Pt", "Pt", "Pt", "Pt", "Ta", "Ta", "Pt", "Pt", "Pt", "Pt", "Pt", "Pt", "Pt", "Pt", "Pt", "Pt", "Pt", "Pt", "Ta", "Ta", "Ta", "Ta", "Pt", "Pt", "Pt", "Pt", "Pt", "Pt", "Pt", "Pt", "Ta", "Ta", "Pt", "Pt", "Pt", "Pt", "Ta", "Ta"], "cartesian_positions_angstrom": [[-0.099, 0.661, -18.119], [1.202, 7.544, -18.132], [4.088, 3.633, -18.097], [-0.142, 3.581, -18.125], [3.946, 6.516, -18.041], [-1.545, 8.479, -18.015], [-5.674, 5.509, -17.984], [-2.947, 4.53, -17.962], [-3.687, 7.061, -16.827], [-2.23, 2.038, -16.848], [1.864, 4.949, -16.86], [-0.817, 6.064, -16.807], [2.046, 2.15, -16.794], [3.314, 8.946, -16.723], [0.477, 9.993, -16.768], [6.254, 5.094, -16.69], [-0.073, 0.744, -15.442], [1.199, 7.446, -15.411], [4.059, 3.395, -15.375], [-0.327, 3.573, -15.373], [4.242, 6.722, -15.31], [-5.764, 5.393, -15.176], [-2.736, 5.287, -15.102], [-0.219, 9.077, -14.564], [-0.264, 5.669, -14.324], [1.992, 4.948, -14.251], [1.878, 2.224, -13.999], [-2.511, 7.945, -13.974], [0.591, 10.992, -13.918], [-2.045, 2.056, -13.89], [4.27, 5.034, -13.747], [2.898, 8.312, -13.588], [-4.28, 4.652, -13.542], [-0.016, 6.032, -11.663], [2.106, 1.558, -11.503], [-2.168, 7.404, -11.48], [-8.238, 5.896, -11.433], [6.325, 7.314, -11.437], [-4.224, 5.916, -11.34], [2.176, 7.343, -11.358], [4.25, 5.821, -11.286], [-0.006, 4.513, -9.528], [-2.042, 2.99, -9.421], [2.033, 2.998, -9.411], [0.026, 10.292, -9.392], [-2.067, 8.832, -9.385], [-4.164, 4.399, -9.319], [2.115, 8.839, -9.323], [4.187, 4.354, -9.272], [2.072, 1.493, -7.333], [-2.062, 1.498, -7.334], [-0.001, 5.877, -7.33], [0.004, 11.803, -7.302], [-2.07, 7.367, -7.301], [-4.178, 5.929, -7.274], [2.084, 7.351, -7.273], [4.197, 5.933, -7.263], [-2.087, 8.855, -5.218], [2.087, 2.952, -5.218], [2.087, 8.855, -5.218], [-2.087, 2.952, -5.218], [-4.174, 4.428, -5.218], [0.0, 10.331, -5.218], [0.0, 4.428, -5.218], [4.174, 4.428, -5.218], [0.0, 0.0, -3.131], [4.174, 5.904, -3.131], [-4.174, 5.904, -3.131], [0.0, 5.904, -3.131], [-2.087, 7.38, -3.131], [-6.262, 7.38, -3.131], [2.087, 7.38, -3.131], [6.262, 7.38, -3.131], [2.087, 2.952, -1.044], [-2.087, 2.952, -1.044], [-2.087, 8.855, -1.044], [2.087, 8.855, -1.044], [0.0, 10.331, -1.044], [4.174, 4.428, -1.044], [-4.174, 4.428, -1.044], [0.0, 4.428, -1.044], [4.174, 5.904, 1.044], [0.0, 5.904, 1.044], [-8.349, 5.904, 1.044], [-4.174, 5.904, 1.044], [-6.262, 7.38, 1.044], [6.262, 7.38, 1.044], [-2.087, 7.38, 1.044], [2.087, 7.38, 1.044], [-2.087, 2.952, 3.131], [2.087, 8.855, 3.131], [2.087, 2.952, 3.131], [-2.087, 8.855, 3.131], [4.174, 4.428, 3.131], [0.0, 4.428, 3.131], [0.0, 10.331, 3.131], [-4.174, 4.428, 3.131], [0.0, 5.904, 5.218], [-4.174, 5.904, 5.218], [4.174, 5.904, 5.218], [0.0, 0.0, 5.218], [6.262, 7.38, 5.218], [2.087, 7.38, 5.218], [-6.262, 7.38, 5.218], [-2.087, 7.38, 5.218], [-2.105, 2.975, 7.278], [2.069, 8.865, 7.282], [4.173, 4.404, 7.284], [-2.076, 8.861, 7.291], [2.083, 2.942, 7.315], [-0.003, 4.418, 7.318], [-4.195, 4.443, 7.327], [0.001, 10.356, 7.327], [2.063, 7.33, 9.318], [6.234, 7.363, 9.325], [4.166, 5.899, 9.344], [-2.091, 7.341, 9.358], [0.018, 0.072, 9.396], [-0.023, 5.876, 9.426], [-4.205, 5.919, 9.429], [2.103, 1.527, 9.462], [-2.05, 8.89, 11.346], [2.055, 8.799, 11.378], [-2.213, 2.881, 11.41], [0.036, 10.364, 11.419], [4.248, 4.485, 11.434], [-0.089, 4.312, 11.482], [-4.236, 4.433, 11.487], [2.132, 3.06, 11.528], [5.89, 7.558, 13.692], [-1.746, 8.106, 13.795], [2.352, 7.609, 13.868], [4.654, 5.238, 13.905], [0.127, 11.002, 13.888], [-4.392, 5.086, 13.988], [-0.343, 4.286, 14.019], [2.35, 2.874, 14.171], [-3.951, 7.768, 14.383], [2.218, 5.13, 15.109], [-1.839, 6.209, 15.248], [-6.541, 6.767, 15.314], [-1.911, 9.791, 15.351], [-0.882, 1.954, 15.388], [-3.606, 2.693, 15.43], [2.055, 9.776, 15.54], [0.365, 6.252, 15.991], [-4.111, 5.288, 16.779], [5.539, 6.176, 16.79], [1.298, 3.149, 16.822], [-0.08, 11.181, 16.848], [2.734, 7.35, 16.855], [0.046, 8.364, 16.891], [-4.362, 8.097, 16.9], [-1.618, 4.095, 16.95], [3.364, 4.764, 17.972], [-2.26, 9.622, 18.065], [-6.333, 6.644, 18.122], [-2.183, 6.747, 18.126], [0.524, 5.546, 18.159], [-0.764, 1.757, 18.179], [-3.578, 2.713, 18.18], [2.069, 9.71, 18.256], [5.49, 6.145, 19.456], [1.364, 3.212, 19.478], [-1.543, 4.27, 19.556], [2.618, 7.194, 19.48], [-4.35, 8.135, 19.527], [-0.203, 11.03, 19.515], [-0.112, 8.248, 19.537], [-4.226, 5.278, 19.489], [-2.141, 6.711, 20.856], [2.001, 9.631, 20.908], [0.611, 5.67, 20.865], [-3.575, 2.679, 20.891], [3.366, 4.78, 20.79], [-0.805, 1.78, 20.891], [-2.238, 9.626, 20.853], [-6.385, 6.674, 20.852], [5.497, 6.151, 22.221], [1.308, 3.206, 22.199], [-0.036, 8.215, 22.25], [-4.19, 5.254, 22.206], [-1.554, 4.215, 22.246], [2.627, 7.183, 22.217], [-4.3, 8.1, 22.2], [-0.123, 11.06, 22.212], [-2.237, 9.624, 23.573], [-6.413, 6.66, 23.538], [3.354, 4.756, 23.522], [-0.804, 1.795, 23.622], [0.586, 5.658, 23.584], [-3.562, 2.704, 23.62], [-2.152, 6.676, 23.569], [2.026, 9.631, 23.582], [5.509, 6.167, 24.991], [1.336, 3.232, 24.918], [-1.504, 4.236, 24.942], [2.654, 7.201, 24.914], [-4.343, 8.091, 24.863], [-0.206, 11.028, 24.921], [-0.101, 8.194, 25.028], [-4.269, 5.236, 24.923]]}, "structure_relaxed_in_r2scan": {"lattice_angstrom": [[8.349, 5.904, 0.0], [-8.349, 5.904, 0.0], [2.169, -2.847, 44.336]], "species": ["Pt", "Pt", "Pt", "Pt", "Pt", "Pt", "Pt", "Pt", "Ta", "Ta", "Ta", "Pt", "Pt", "Pt", "Ta", "Pt", "Pt", "Pt", "Pt", "Pt", "Pt", "Pt", "Pt", "P", "P", "Pt", "In", "In", "P", "In", "P", "In", "P", "In", "P", "P", "In", "P", "In", "P", "In", "P", "In", "In", "P", "In", "P", "In", "P", "P", "P", "In", "In", "P", "In", "P", "In", "In", "In", "In", "In", "P", "P", "P", "P", "In", "In", "In", "In", "P", "P", "P", "P", "In", "In", "In", "In", "P", "P", "P", "P", "In", "In", "In", "In", "P", "P", "P", "P", "In", "In", "In", "In", "P", "P", "P", "P", "In", "In", "In", "In", "P", "P", "P", "P", "In", "In", "P", "In", "In", "P", "P", "P", "P", "P", "In", "P", "In", "In", "In", "P", "In", "In", "In", "P", "P", "P", "P", "In", "P", "P", "In", "In", "In", "In", "In", "P", "Pt", "Pt", "Pt", "Pt", "Pt", "Pt", "Pt", "Pt", "P", "Pt", "Pt", "Pt", "Ta", "Ta", "Pt", "Ta", "Ta", "Pt", "Pt", "Pt", "Pt", "Pt", "Pt", "Pt", "Pt", "Ta", "Ta", "Pt", "Pt", "Pt", "Pt", "Ta", "Ta", "Pt", "Pt", "Pt", "Pt", "Pt", "Pt", "Pt", "Pt", "Pt", "Pt", "Pt", "Pt", "Ta", "Ta", "Ta", "Ta", "Pt", "Pt", "Pt", "Pt", "Pt", "Pt", "Pt", "Pt", "Ta", "Ta", "Pt", "Pt", "Pt", "Pt", "Ta", "Ta"], "cartesian_positions_angstrom": [[-0.116, 0.68, -18.108], [1.154, 7.552, -18.13], [4.062, 3.673, -18.064], [-0.163, 3.614, -18.084], [3.921, 6.531, -18.059], [-1.568, 8.548, -18.006], [-5.722, 5.479, -17.99], [-2.962, 4.582, -18.052], [-3.709, 6.998, -16.841], [-2.239, 2.084, -16.834], [1.891, 4.968, -16.872], [-0.979, 6.126, -16.725], [2.077, 2.132, -16.823], [3.345, 8.961, -16.752], [0.48, 9.96, -16.798], [6.248, 5.167, -16.701], [-0.053, 0.852, -15.425], [1.215, 7.498, -15.459], [4.055, 3.344, -15.337], [-0.39, 3.713, -15.337], [4.251, 6.733, -15.32], [-5.76, 5.447, -15.16], [-3.009, 4.929, -15.284], [-0.228, 9.138, -14.595], [-0.118, 5.79, -14.282], [2.057, 4.994, -14.285], [1.825, 2.314, -13.981], [-2.46, 7.718, -14.13], [0.586, 11.041, -13.937], [-2.081, 2.127, -13.9], [4.362, 5.017, -13.792], [2.828, 8.22, -13.523], [-4.391, 4.576, -13.503], [-0.009, 5.995, -11.621], [2.126, 1.583, -11.514], [-2.152, 7.397, -11.554], [-8.211, 5.916, -11.45], [6.334, 7.325, -11.453], [-4.211, 5.927, -11.345], [2.19, 7.268, -11.285], [4.296, 5.792, -11.307], [-0.003, 4.49, -9.499], [-2.046, 2.982, -9.421], [2.051, 2.997, -9.409], [0.027, 10.291, -9.414], [-2.06, 8.812, -9.424], [-4.158, 4.413, -9.321], [2.127, 8.846, -9.318], [4.208, 4.344, -9.277], [2.076, 1.488, -7.33], [-2.062, 1.494, -7.329], [0.002, 5.879, -7.331], [0.005, 11.793, -7.32], [-2.063, 7.373, -7.309], [-4.168, 5.931, -7.279], [2.089, 7.352, -7.265], [4.203, 5.928, -7.276], [-2.087, 8.855, -5.218], [2.087, 2.952, -5.218], [2.087, 8.855, -5.218], [-2.087, 2.952, -5.218], [-4.174, 4.428, -5.218], [0.0, 10.331, -5.218], [0.0, 4.428, -5.218], [4.174, 4.428, -5.218], [0.0, 0.0, -3.131], [4.174, 5.904, -3.131], [-4.174, 5.904, -3.131], [0.0, 5.904, -3.131], [-2.087, 7.38, -3.131], [-6.262, 7.38, -3.131], [2.087, 7.38, -3.131], [6.262, 7.38, -3.131], [2.087, 2.952, -1.044], [-2.087, 2.952, -1.044], [-2.087, 8.855, -1.044], [2.087, 8.855, -1.044], [0.0, 10.331, -1.044], [4.174, 4.428, -1.044], [-4.174, 4.428, -1.044], [0.0, 4.428, -1.044], [4.174, 5.904, 1.044], [0.0, 5.904, 1.044], [-8.349, 5.904, 1.044], [-4.174, 5.904, 1.044], [-6.262, 7.38, 1.044], [6.262, 7.38, 1.044], [-2.087, 7.38, 1.044], [2.087, 7.38, 1.044], [-2.087, 2.952, 3.131], [2.087, 8.855, 3.131], [2.087, 2.952, 3.131], [-2.087, 8.855, 3.131], [4.174, 4.428, 3.131], [0.0, 4.428, 3.131], [0.0, 10.331, 3.131], [-4.174, 4.428, 3.131], [0.0, 5.904, 5.218], [-4.174, 5.904, 5.218], [4.174, 5.904, 5.218], [0.0, 0.0, 5.218], [6.262, 7.38, 5.218], [2.087, 7.38, 5.218], [-6.262, 7.38, 5.218], [-2.087, 7.38, 5.218], [-2.102, 2.982, 7.281], [2.07, 8.864, 7.293], [4.168, 4.411, 7.285], [-2.078, 8.868, 7.295], [2.082, 2.945, 7.322], [-0.002, 4.427, 7.318], [-4.196, 4.447, 7.327], [-0.0, 10.36, 7.33], [2.061, 7.345, 9.342], [6.234, 7.364, 9.315], [4.166, 5.903, 9.354], [-2.092, 7.347, 9.353], [0.016, 0.069, 9.41], [-0.025, 5.885, 9.43], [-4.21, 5.927, 9.429], [2.095, 1.53, 9.465], [-2.042, 8.892, 11.342], [2.046, 8.801, 11.416], [-2.232, 2.89, 11.393], [0.024, 10.386, 11.468], [4.247, 4.474, 11.433], [-0.102, 4.32, 11.49], [-4.252, 4.449, 11.499], [2.129, 3.062, 11.535], [5.875, 7.546, 13.659], [-1.79, 8.072, 13.791], [2.367, 7.615, 13.902], [4.653, 5.241, 13.903], [0.055, 11.091, 13.927], [-4.381, 5.055, 14.007], [-0.336, 4.255, 14.025], [2.371, 2.908, 14.167], [-3.978, 7.737, 14.418], [2.209, 5.137, 15.147], [-1.849, 6.17, 15.253], [-6.545, 6.836, 15.34], [-1.936, 9.74, 15.357], [-0.91, 1.92, 15.368], [-3.59, 2.71, 15.416], [2.033, 9.824, 15.558], [0.335, 6.218, 16.002], [-4.102, 5.281, 16.825], [5.518, 6.158, 16.782], [1.206, 3.218, 16.85], [-0.107, 11.159, 16.852], [2.777, 7.374, 16.863], [0.094, 8.347, 16.917], [-4.294, 8.058, 16.932], [-1.586, 4.061, 16.959], [3.356, 4.737, 17.978], [-2.257, 9.608, 18.069], [-6.352, 6.677, 18.125], [-2.201, 6.76, 18.135], [0.552, 5.641, 18.181], [-0.78, 1.735, 18.163], [-3.554, 2.692, 18.184], [2.111, 9.726, 18.264], [5.49, 6.13, 19.437], [1.332, 3.214, 19.48], [-1.55, 4.341, 19.549], [2.636, 7.222, 19.491], [-4.423, 8.158, 19.549], [-0.203, 11.016, 19.501], [-0.092, 8.258, 19.555], [-4.238, 5.326, 19.486], [-2.105, 6.732, 20.862], [2.014, 9.638, 20.9], [0.636, 5.63, 20.868], [-3.561, 2.679, 20.88], [3.374, 4.794, 20.79], [-0.8, 1.758, 20.867], [-2.221, 9.623, 20.832], [-6.383, 6.667, 20.85], [5.476, 6.138, 22.193], [1.301, 3.179, 22.207], [0.031, 8.195, 22.253], [-4.102, 5.229, 22.194], [-1.5, 4.169, 22.223], [2.674, 7.176, 22.219], [-4.258, 8.043, 22.197], [-0.101, 11.05, 22.205], [-2.22, 9.615, 23.54], [-6.4, 6.665, 23.545], [3.37, 4.726, 23.499], [-0.812, 1.754, 23.563], [0.609, 5.627, 23.591], [-3.541, 2.692, 23.6], [-2.124, 6.686, 23.558], [2.06, 9.664, 23.559], [5.511, 6.138, 24.955], [1.33, 3.23, 24.962], [-1.531, 4.297, 24.916], [2.694, 7.214, 24.871], [-4.364, 8.094, 24.843], [-0.199, 10.984, 24.904], [-0.088, 8.2, 25.001], [-4.274, 5.278, 24.902]]}}], "notes_on_the_results": {"notes": ["in its cell the two crystals have mixed, so the interface isn't abrupt: the barrier there is that of the mixed layer found, and not of the contact's own crystal and face, and the interface energy includes the heat of that reaction, as far as this thin cell and short search let it go", "the search could add or remove atoms at the chemical potentials given, as if from a reservoir, and the interface energy includes what that gained; had the two crystals been their only source, with pure elements left over, the same cells would give 1.08 J/m², or less if those elements reacted in turn"]}, "run_times": ["structure search with the learned potential PET-MAD (202 atoms): 1,214 s on 16 vCPUs (AMD EPYC).", "r²SCAN relaxation in our DFT code (202 atoms): 227 s on 60 vCPUs (AMD EPYC).", "r²SCAN single point in our DFT code (202 atoms): 911 s on 60 vCPUs (AMD EPYC)."]}